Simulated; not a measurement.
{"formula": "C17H16ClNO2", "space_group": "P-1", "property": "electric field gradients and quadrupole couplings", "method": {"name": "r²SCAN+rVV10", "program": "dft", "known_error": "In our tests on 74 crystals, 83 quadrupole couplings of various elements lay typically 10% from the measured ones, and within 25% four times in five, though small ones can be far off."}, "notes": ["The gradients are for atoms at rest. Vzz is the tensor's principal value of largest size. A coupling is the size of eQVzz/h, for the isotope's tabulated quadrupole moment Q (Stone, IAEA, INDC(NDS)-0833, 2021). A site's number counts its element's sites in the structure's order.", "Our tests had no ²H, and no ¹⁴N in a molecule. Where water or a CH₃, NH₃ or NH₄ group turns, a measured coupling is an average, and can be far smaller.", "The remaining notes are on the crystal's structure and ground state.", "In a crystal of molecules, the gap in r²SCAN+rVV10 was typically 35 to 45% narrower than by G₀W₀ in our tests."], "caution": "Some of these results are doubtful; see the notes after them.", "values": {"sites": {"C1": {"Vzz_1e21_V_per_m2": -3.3, "asymmetry": 0.95}, "C2": {"Vzz_1e21_V_per_m2": 2.76, "asymmetry": 0.17}, "C3": {"Vzz_1e21_V_per_m2": 2.93, "asymmetry": 0.23}, "C4": {"Vzz_1e21_V_per_m2": 1.84, "asymmetry": 0.34}, "C5": {"Vzz_1e21_V_per_m2": 0.67, "asymmetry": 0.71}, "C6": {"Vzz_1e21_V_per_m2": 4.7, "asymmetry": 0.16}, "C7": {"Vzz_1e21_V_per_m2": 2.32, "asymmetry": 0.15}, "C8": {"Vzz_1e21_V_per_m2": 2.44, "asymmetry": 0.98}, "C9": {"Vzz_1e21_V_per_m2": 1.01, "asymmetry": 0.39}, "C10": {"Vzz_1e21_V_per_m2": 3.39, "asymmetry": 0.1}, "C11": {"Vzz_1e21_V_per_m2": 4.96, "asymmetry": 0.09}, "C12": {"Vzz_1e21_V_per_m2": 2.87, "asymmetry": 0.1}, "C13": {"Vzz_1e21_V_per_m2": 2.3, "asymmetry": 0.51}, "C14": {"Vzz_1e21_V_per_m2": -2.96, "asymmetry": 0.66}, "C15": {"Vzz_1e21_V_per_m2": 2.99, "asymmetry": 0.07}, "C16": {"Vzz_1e21_V_per_m2": 3.32, "asymmetry": 0.1}, "C17": {"Vzz_1e21_V_per_m2": 3.18, "asymmetry": 0.14}, "H1": {"Vzz_1e21_V_per_m2": 2.86, "asymmetry": 0.07, "isotope": "2H", "quadrupole_coupling_size_MHz": 0.198, "highest_NQR_line_MHz": 0.152}, "H2": {"Vzz_1e21_V_per_m2": 2.72, "asymmetry": 0.07, "isotope": "2H", "quadrupole_coupling_size_MHz": 0.188, "highest_NQR_line_MHz": 0.144}, "H3": {"Vzz_1e21_V_per_m2": 2.72, "asymmetry": 0.02, "isotope": "2H", "quadrupole_coupling_size_MHz": 0.188, "highest_NQR_line_MHz": 0.142}, "H4": {"Vzz_1e21_V_per_m2": 2.82, "asymmetry": 0.02, "isotope": "2H", "quadrupole_coupling_size_MHz": 0.195, "highest_NQR_line_MHz": 0.147}, "H5": {"Vzz_1e21_V_per_m2": 2.83, "asymmetry": 0.04, "isotope": "2H", "quadrupole_coupling_size_MHz": 0.196, "highest_NQR_line_MHz": 0.148}, "H6": {"Vzz_1e21_V_per_m2": 2.85, "asymmetry": 0.06, "isotope": "2H", "quadrupole_coupling_size_MHz": 0.197, "highest_NQR_line_MHz": 0.151}, "H7": {"Vzz_1e21_V_per_m2": 2.81, "asymmetry": 0.03, "isotope": "2H", "quadrupole_coupling_size_MHz": 0.194, "highest_NQR_line_MHz": 0.147}, "H8": {"Vzz_1e21_V_per_m2": 2.73, "asymmetry": 0.03, "isotope": "2H", "quadrupole_coupling_size_MHz": 0.189, "highest_NQR_line_MHz": 0.143}, "H9": {"Vzz_1e21_V_per_m2": 2.7, "asymmetry": 0.09, "isotope": "2H", "quadrupole_coupling_size_MHz": 0.187, "highest_NQR_line_MHz": 0.144}, "H10": {"Vzz_1e21_V_per_m2": 2.78, "asymmetry": 0.08, "isotope": "2H", "quadrupole_coupling_size_MHz": 0.192, "highest_NQR_line_MHz": 0.148}, "H11": {"Vzz_1e21_V_per_m2": 2.86, "asymmetry": 0.07, "isotope": "2H", "quadrupole_coupling_size_MHz": 0.198, "highest_NQR_line_MHz": 0.152}, "H12": {"Vzz_1e21_V_per_m2": 2.76, "asymmetry": 0.03, "isotope": "2H", "quadrupole_coupling_size_MHz": 0.191, "highest_NQR_line_MHz": 0.144}, "H13": {"Vzz_1e21_V_per_m2": 2.98, "asymmetry": 0.05, "isotope": "2H", "quadrupole_coupling_size_MHz": 0.206, "highest_NQR_line_MHz": 0.157}, "H14": {"Vzz_1e21_V_per_m2": 2.66, "asymmetry": 0.09, "isotope": "2H", "quadrupole_coupling_size_MHz": 0.184, "highest_NQR_line_MHz": 0.142}, "H15": {"Vzz_1e21_V_per_m2": 2.9, "asymmetry": 0.06, "isotope": "2H", "quadrupole_coupling_size_MHz": 0.2, "highest_NQR_line_MHz": 0.153}, "H16": {"Vzz_1e21_V_per_m2": 2.9, "asymmetry": 0.07, "isotope": "2H", "quadrupole_coupling_size_MHz": 0.2, "highest_NQR_line_MHz": 0.154}, "O1": {"Vzz_1e21_V_per_m2": -18.1, "asymmetry": 0.25, "isotope": "17O", "quadrupole_coupling_size_MHz": 11.2, "highest_NQR_line_MHz": 3.31}, "O2": {"Vzz_1e21_V_per_m2": 15.6, "asymmetry": 0.49, "isotope": "17O", "quadrupole_coupling_size_MHz": 9.67, "highest_NQR_line_MHz": 2.78}, "N": {"Vzz_1e21_V_per_m2": -7.18, "asymmetry": 0.5, "isotope": "14N", "quadrupole_coupling_size_MHz": 3.55, "highest_NQR_line_MHz": 3.11}, "Cl": {"Vzz_1e21_V_per_m2": 34.9, "asymmetry": 0.12, "Vzz_axis": "towards a neighbouring C", "isotope": "35Cl", "quadrupole_coupling_size_MHz": 69.0, "highest_NQR_line_MHz": 34.6}}}, "structure": {"cell": {"a": 7.848, "b": 8.502, "c": 11.248, "alpha": 105.91, "beta": 95.05, "gamma": 96.85}, "sites": [["C", "2i", 0.0178, 0.4501, 0.1864], ["C", "2i", 0.0136, 0.3967, 0.8231], ["C", "2i", 0.0826, 0.6348, 0.7486], ["C", "2i", 0.1514, 0.3277, 0.7701], ["C", "2i", 0.1996, 0.88, 0.4805], ["C", "2i", 0.1833, 0.1644, 0.7864], ["C", "2i", 0.2151, 0.5629, 0.6912], ["C", "2i", 0.2519, 0.409, 0.7005], ["C", "2i", 0.2814, 0.3138, 0.4275], ["C", "2i", 0.314, 0.8969, 0.0716], ["C", "2i", 0.3373, 0.7964, 0.4143], ["C", "2i", 0.3627, 0.7397, 0.044], ["C", "2i", 0.3604, 0.1461, 0.8326], ["C", "2i", 0.4033, 0.3011, 0.5329], ["C", "2i", 0.4278, 0.0321, 0.1479], ["C", "2i", 0.4094, -0.0109, 0.8064], ["C", "2i", 0.477, 0.2822, 0.9061], ["H", "2i", 0.066, 0.6697, 0.1272], ["H", "2i", 0.0582, 0.7563, 0.7447], ["H", "2i", 0.1099, 0.9098, 0.4129], ["H", "2i", 0.1262, 0.8007, 0.5259], ["H", "2i", 0.1706, 0.3699, 0.4608], ["H", "2i", 0.1877, 0.914, 0.0339], ["H", "2i", 0.2567, 0.9944, 0.5514], ["H", "2i", 0.2368, 0.1904, 0.3635], ["H", "2i", 0.2853, 0.6785, 0.3453], ["H", "2i", 0.2945, 0.6267, 0.6395], ["H", "2i", 0.2748, 0.6339, 0.9842], ["H", "2i", 0.3476, 0.3873, 0.3746], ["H", "2i", 0.3192, 0.885, 0.7481], ["H", "2i", 0.409, 0.8738, 0.3666], ["H", "2i", 0.3906, 0.1544, 0.1701], ["H", "2i", 0.4404, 0.4045, 0.9238], ["O", "2i", 0.0628, 0.0507, 0.7658], ["O", "2i", 0.4583, 0.7651, 0.5076], ["N", "2i", 0.3879, 0.3382, 0.6487], ["Cl", "2i", 0.1833, 0.3601, 0.1131]], "relaxed_in": "r²SCAN+rVV10", "starting_structure": "a measured one from the Crystallography Open Database"}, "ground_state": {"method": "r²SCAN+rVV10", "program": "dft", "energy_above_hull_meV_per_atom": 229, "magnetic_order": "none"}, "notes_on_the_results": {"notes": ["By Löwdin's projections, Cl's p orbital along the axis of Vzz holds 1.28 electrons, and the two across it 1.94 each on average. These counts move charge from anions to cations, so they compare only between sites with like neighbours, and to about 0.03 electron. In our tests such counts followed large changes of a gradient, but not always those of about 10%.", "Where the asymmetry is near 1, Vzz's sign and axis say little.", "The remaining notes are on the crystal's structure and ground state.", "Its volume ends 8% smaller than in the measured structure from which it began. The calculation leaves out thermal and zero-point expansion."]}, "run_times": {"this_property": ["r²SCAN+rVV10 single point with electric field gradients (74 atoms, 72 k-points): 35 s on 16 vCPUs (AMD EPYC).", "r²SCAN+rVV10 single point (74 atoms, 72 k-points): 89 s on 16 vCPUs (Intel Xeon).", "Together these used 33 vCPU-minutes."]}}